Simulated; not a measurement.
{"material": "amorphous SiO₂/largely crystalline HfO₂ with an oxide layer of 75% Ba and 25% Dy", "family": "dipole layers between amorphous silica and largely crystalline hafnia", "design": {"dopant": "Ba", "codopant": "Dy", "share": 25}, "added_cations_1e14_per_cm2": {"Ba": 5.44, "Dy": 1.81}, "method": "Learned potentials made this structure. NEP89 quenched the two films, and PET-MAD relaxed them, and then, with every mass set to 25 u, melted the middle of the stack at 5000 K, held it at 3200 K for 4.5 ps, cooled it to 1400 K in 9 ps and then to 100 K, and relaxed it. r²SCAN in our DFT code at 500 eV (PAW, Γ point, dipole correction) then relaxed it for up to 12 steps, towards 0.12 eV/Å. Atoms tagged 0 stayed where the potentials put them, and those tagged 2 moved as one body. The undoped stacks' and crystalline oxides' values were calculated beforehand in our DFT code, with the same PAW files. A threshold shift is the vacuum step of a blank, which is the same stack with a layer of HfO₂, less this stack's. The learned potential is poor for open 4f shells, so it melted Y in place of Dy, and only the DFT relaxation tells the two apart. There Dy is trivalent, with its 4f electrons held in the core, so their levels are left out of the gap.", "check_against_measurements": "This method missed its check: for six elements, differences between mean shifts were 0.32 V off, where 0.25 was allowed and predicting no change gives 0.44. That supports a large change's direction, and not its size. The other quantities are unchecked. No measured shift was compared for Ba. Measured with Dy alone, in other stacks: about −0.25 V from a 1 nm cap, of which an unknown share reached the interface (Van Elshocht et al., Journal of Vacuum Science and Technology B 27, 209, 2009).", "limits": "There is no silicon channel, gate metal or fixed charge, and the layer was put at the interface by hand. The potentials have no explicit long-range electrostatics. PET-MAD's energies favour large dipoles more than r²SCAN's do, so it probably exaggerates differences between layers. The slab's free faces can set its gap. The melt's height is fixed by an assumed volume for each oxide, which the added thickness mostly repeats.", "note": "This is one small glass. Its step scatters from glass to glass by 0.6 to 1.2 V, depending on the layer, so only the mean of many is a prediction. A state's shares are as our DFT code divides it among the atoms, and another division would give other shares.", "caution": "Some of these results are doubtful; see the notes after them.", "zero_of_the_shifts": "The blank only adds HfO₂ to HfO₂, which should shift nothing, yet its vacuum step lies 0.26 ± 0.05 V from that of the stack with no layer, for an unknown cause. So the zero of these shifts is unsure by about that much, and those from the blank were mostly more negative than the measured ones.", "threshold_shift_of_all_cells_V": {"mean": -1.202, "standard_error": 0.08, "cells": 128, "mean_from_the_stack_with_no_layer": -0.937}, "r2SCAN": {"vacuum_step_hafnia_less_silica_eV": 0.085, "slab_gap_eV": 3.912, "highest_filled_state_shares": {"O": 0.96, "Si": 0.0, "Hf": 0.04, "Ba": 0.0, "Dy": 0.0}, "lowest_empty_state_shares": {"O": 0.68, "Si": 0.25, "Hf": 0.01, "Ba": 0.05, "Dy": 0.01}, "threshold_shift_V": -1.729, "largest_force_left_eV_per_angstrom": 0.85, "dopants": {"Ba": {"effective_coordination_number": 5.67, "oxygen_bond_angstrom": 2.74, "share_of_its_oxygens_on_Si": 0.5, "share_of_its_oxygens_on_Hf": 0.58}, "Dy": {"effective_coordination_number": 5.42, "oxygen_bond_angstrom": 2.267, "share_of_its_oxygens_on_Si": 0.27, "share_of_its_oxygens_on_Hf": 0.73}}, "Si_O_Si_bridges": 42, "oxygens_on_one_Si": 12, "O_O_bonds": 0}, "structure_from_the_learned_potentials": {"cell_angstrom": [10.5, 10.5, 30.0], "elements": "O O O O O O Si Si Si O O O Si O Si Si Si Si O O O O O Si O O O Si O O Si O O O Si O O O Si O O Si O O O O O Si Si O Si O O O O O Si O O Si O Si O Si Si Si O O Si O O O O Hf Hf O Hf Hf O O Hf O O O Hf O O O O O O O Hf O Hf O O O O O Hf Hf O O O Hf Hf Hf O Hf O Hf O O O Hf O Hf O O O O O Hf O O O O O Hf O O Hf O Hf O O O Hf O O Hf Hf O O O Ba O Dy O O Ba O Ba O Ba Ba O Dy O Ba", "tags": "11001100000011010001100001110101101101101100000100001011100001010101011112222112122221212122212121222122211211112112121221211112221211111111221211111111111111111", "positions_angstrom": [[9.472, 6.585, 10.368], [0.674, 7.657, 12.023], [2.245, 6.961, 6.184], [9.739, 0.756, 5.397], [0.124, 9.257, 10.064], [6.696, 10.05, 10.72], [4.377, 3.445, 6.965], [8.325, 4.834, 6.746], [2.793, 5.748, 7.112], [3.972, 4.904, 6.333], [1.731, 2.239, 9.036], [9.006, 8.667, 5.725], [2.306, 8.009, 12.162], [2.535, 7.666, 13.692], [6.05, 4.673, 8.974], [7.167, 9.23, 12.16], [5.438, 9.182, 6.802], [8.047, 7.608, 6.522], [8.058, 1.578, 7.168], [2.518, 1.807, 11.369], [2.522, 9.574, 11.786], [2.16, 9.079, 7.935], [0.265, 2.458, 6.974], [9.608, 6.411, 8.757], [4.755, 3.789, 8.526], [5.517, 2.917, 11.914], [10.38, 4.683, 15.12], [6.338, 6.61, 13.504], [3.973, 8.956, 6.126], [8.126, 3.145, 12.326], [6.451, 1.424, 7.046], [8.728, 8.717, 11.759], [9.102, 0.561, 15.842], [10.213, 9.863, 7.604], [6.825, 3.897, 11.78], [0.539, 3.446, 11.073], [1.187, 9.284, 5.527], [5.253, 5.811, 9.87], [3.373, 0.437, 11.543], [9.506, 5.06, 7.858], [7.048, 4.026, 10.106], [10.145, 1.004, 17.016], [5.422, 9.258, 8.445], [1.712, 4.614, 7.584], [3.032, 2.526, 6.852], [6.487, 8.022, 6.395], [5.645, 2.652, 6.334], [3.609, 5.919, 9.954], [9.346, 2.083, 6.308], [3.34, 6.514, 8.425], [2.411, 8.58, 6.399], [6.914, 4.845, 7.592], [3.069, 6.986, 11.086], [8.411, 7.38, 8.131], [6.56, 5.291, 12.537], [6.275, 7.883, 12.42], [1.951, 3.05, 10.466], [0.404, 7.352, 8.528], [8.251, 6.157, 5.809], [1.647, 2.975, 7.606], [6.047, 0.08, 6.242], [9.963, 8.038, 11.017], [5.942, 1.275, 8.579], [4.796, 2.235, 13.212], [10.173, 9.781, 5.983], [5.614, 10.44, 9.532], [8.738, 3.546, 5.824], [4.186, 0.231, 10.178], [0.667, 8.96, 8.548], [2.87, 4.459, 10.352], [7.558, 6.762, 14.575], [4.349, 0.708, 12.797], [2.749, 5.084, 15.472], [2.034, 4.435, 23.07], [9.031, 4.429, 23.076], [0.282, 0.294, 22.779], [0.287, 7.019, 24.172], [5.613, 3.521, 18.319], [9.042, 4.411, 20.959], [7.285, 5.544, 22.792], [0.805, 6.71, 19.095], [7.285, 0.295, 22.786], [5.536, 5.875, 24.603], [0.266, 3.015, 22.588], [3.783, 1.766, 24.171], [9.444, 1.67, 20.567], [2.032, 0.626, 24.589], [3.976, 2.813, 19.663], [5.531, 3.063, 24.556], [5.647, 2.241, 14.573], [2.042, 8.319, 24.535], [3.801, 8.268, 22.583], [0.278, 1.767, 24.171], [4.249, 5.067, 18.42], [3.792, 7.021, 24.171], [9.642, 0.246, 18.382], [9.038, 8.316, 24.549], [1.229, 0.448, 16.857], [2.038, 5.879, 24.595], [2.026, 3.065, 24.538], [5.537, 9.68, 23.067], [0.953, 4.475, 16.715], [9.034, 0.621, 24.596], [3.787, 0.295, 22.777], [5.542, 8.317, 24.546], [7.443, 0.815, 20.381], [7.544, 5.628, 20.206], [5.537, 4.43, 23.079], [7.145, 4.955, 18.417], [3.716, 1.069, 20.705], [3.734, 0.191, 18.899], [8.532, 8.53, 19.014], [5.529, 0.62, 24.594], [8.925, 9.719, 20.873], [4.591, 2.102, 17.096], [7.281, 1.767, 24.178], [1.4, 1.742, 19.499], [9.033, 9.68, 23.069], [3.512, 3.139, 13.672], [9.04, 5.873, 24.6], [3.791, 3.016, 22.59], [0.503, 4.618, 18.78], [3.789, 5.543, 22.786], [4.125, 3.527, 15.607], [9.284, 6.651, 19.568], [5.49, 0.212, 21.031], [8.131, 8.095, 17.1], [9.025, 3.064, 24.554], [7.279, 3.014, 22.593], [2.035, 9.684, 23.063], [1.302, 6.578, 17.164], [0.284, 5.541, 22.786], [3.641, 4.859, 20.268], [1.916, 4.102, 21.024], [0.226, 0.017, 20.165], [0.296, 8.674, 19.23], [2.131, 10.227, 21.0], [4.928, 7.917, 16.905], [2.599, 1.482, 17.865], [6.911, 7.436, 19.707], [0.281, 8.266, 22.586], [7.29, 7.02, 24.178], [0.135, 3.317, 20.362], [7.291, 8.265, 22.588], [6.849, 2.247, 19.197], [10.196, 2.642, 17.04], [1.445, 4.895, 13.172], [7.061, 9.997, 18.967], [3.31, 7.113, 15.676], [5.597, 4.866, 20.88], [5.832, 4.308, 16.336], [6.321, 10.444, 16.542], [5.045, 6.43, 14.452], [9.157, 1.796, 10.59], [7.392, 10.093, 13.454], [9.366, 8.628, 14.913], [8.309, 3.099, 15.035], [2.363, 3.029, 16.63], [6.562, 6.502, 16.669], [2.562, 6.571, 20.022], [4.543, 8.32, 19.598]]}, "structure_after_r2SCAN": {"cell_angstrom": [10.5, 10.5, 30.0], "elements": "O O O O O O Si Si Si O O O Si O Si Si Si Si O O O O O Si O O O Si O O Si O O O Si O O O Si O O Si O O O O O Si Si O Si O O O O O Si O O Si O Si O Si Si Si O O Si O O O O Hf Hf O Hf Hf O O Hf O O O Hf O O O O O O O Hf O Hf O O O O O Hf Hf O O O Hf Hf Hf O Hf O Hf O O O Hf O Hf O O O O O Hf O O O O O Hf O O Hf O Hf O O O Hf O O Hf Hf O O O Ba O Dy O O Ba O Ba O Ba Ba O Dy O Ba", "tags": "11001100000011010001100001110101101101101100000100001011100001010101011112222112122221212122212121222122211211112112121221211112221211111111221211111111111111111", "positions_angstrom": [[9.507, 6.611, 10.374], [0.788, 7.738, 11.972], [2.245, 6.961, 6.184], [9.739, 0.756, 5.397], [0.162, 9.275, 10.058], [6.813, 9.986, 10.611], [4.377, 3.445, 6.965], [8.325, 4.834, 6.746], [2.793, 5.748, 7.112], [3.972, 4.904, 6.333], [1.731, 2.239, 9.036], [9.006, 8.667, 5.725], [2.403, 8.192, 12.059], [2.697, 7.983, 13.587], [6.05, 4.673, 8.974], [7.253, 9.291, 12.072], [5.438, 9.182, 6.802], [8.047, 7.608, 6.522], [8.058, 1.578, 7.168], [2.68, 1.926, 11.325], [2.523, 9.766, 11.7], [2.16, 9.079, 7.935], [0.265, 2.458, 6.974], [9.608, 6.411, 8.757], [4.755, 3.789, 8.526], [5.678, 2.972, 11.695], [10.601, 5.525, 14.848], [6.501, 6.648, 13.403], [3.973, 8.956, 6.126], [8.313, 3.264, 12.304], [6.451, 1.424, 7.046], [8.844, 8.746, 11.801], [9.89, 0.908, 14.952], [10.213, 9.863, 7.604], [7.016, 3.933, 11.667], [0.645, 3.446, 11.211], [1.187, 9.284, 5.527], [5.266, 5.835, 9.847], [3.491, 0.568, 11.554], [9.506, 5.06, 7.858], [7.159, 4.14, 10.024], [10.726, 1.461, 16.235], [5.422, 9.258, 8.445], [1.712, 4.614, 7.584], [3.032, 2.526, 6.852], [6.487, 8.022, 6.395], [5.645, 2.652, 6.334], [3.641, 5.962, 9.935], [9.346, 2.083, 6.308], [3.34, 6.514, 8.425], [2.411, 8.58, 6.399], [6.914, 4.845, 7.592], [3.14, 7.096, 11.036], [8.411, 7.38, 8.131], [6.734, 5.35, 12.435], [6.356, 7.972, 12.411], [1.96, 3.084, 10.447], [0.404, 7.352, 8.528], [8.251, 6.157, 5.809], [1.647, 2.975, 7.606], [6.047, 0.08, 6.242], [10.026, 8.053, 11.001], [5.942, 1.275, 8.579], [5.008, 2.435, 13.08], [10.173, 9.781, 5.983], [5.691, 10.443, 9.515], [8.738, 3.546, 5.824], [4.311, 0.225, 10.241], [0.667, 8.96, 8.548], [2.854, 4.542, 10.311], [7.721, 6.838, 14.442], [4.432, 0.891, 12.825], [2.909, 5.539, 15.077], [2.415, 4.825, 22.528], [9.412, 4.819, 22.534], [0.664, 0.683, 22.237], [0.669, 7.408, 23.63], [6.032, 3.911, 17.934], [9.404, 4.801, 20.456], [7.666, 5.934, 22.25], [1.107, 7.188, 18.774], [7.666, 0.685, 22.244], [5.918, 6.264, 24.061], [0.648, 3.405, 22.046], [4.165, 2.155, 23.629], [9.826, 2.11, 19.964], [2.414, 1.015, 24.047], [4.354, 3.325, 19.164], [5.912, 3.453, 24.014], [6.004, 2.606, 14.298], [2.424, 8.708, 23.993], [4.182, 8.657, 22.041], [0.66, 2.156, 23.629], [4.775, 5.699, 17.915], [4.173, 7.41, 23.629], [10.174, 0.783, 17.628], [9.419, 8.706, 24.007], [1.846, 1.049, 16.2], [2.419, 6.268, 24.053], [2.407, 3.455, 23.996], [5.919, 10.07, 22.525], [1.257, 4.989, 16.354], [9.415, 1.01, 24.054], [4.168, 0.685, 22.235], [5.923, 8.706, 24.004], [7.819, 1.239, 19.919], [7.908, 6.075, 19.851], [5.918, 4.819, 22.537], [7.635, 5.268, 18.113], [4.065, 1.57, 20.244], [4.149, 0.707, 18.45], [8.851, 8.942, 18.596], [5.91, 1.01, 24.052], [9.325, 10.205, 20.31], [5.002, 2.596, 16.665], [7.663, 2.156, 23.636], [1.802, 2.236, 18.981], [9.414, 10.069, 22.527], [3.763, 3.428, 13.512], [9.422, 6.263, 24.058], [4.173, 3.406, 22.048], [0.715, 5.149, 18.338], [4.17, 5.932, 22.244], [4.502, 4.162, 15.253], [9.616, 7.187, 19.4], [5.859, 0.701, 20.526], [8.506, 8.45, 16.696], [9.406, 3.453, 24.012], [7.661, 3.403, 22.051], [2.417, 10.074, 22.521], [1.628, 7.112, 16.825], [0.665, 5.931, 22.244], [4.026, 5.381, 19.732], [2.304, 4.595, 20.466], [0.615, 0.518, 19.504], [0.597, 9.134, 18.668], [2.485, 10.693, 20.448], [5.262, 8.42, 16.492], [3.104, 2.034, 17.381], [7.194, 7.753, 19.019], [0.663, 8.656, 22.044], [7.671, 7.41, 23.636], [0.517, 3.747, 19.863], [7.672, 8.654, 22.046], [7.258, 2.589, 18.646], [10.646, 3.124, 16.263], [1.696, 5.136, 12.89], [7.458, 10.416, 18.499], [3.546, 7.517, 15.513], [5.967, 5.264, 20.378], [6.314, 4.717, 16.014], [6.781, 10.822, 15.92], [5.146, 6.402, 14.255], [9.701, 1.272, 12.188], [7.474, 10.378, 13.221], [9.974, 8.321, 14.772], [8.484, 3.993, 14.824], [2.847, 3.765, 16.524], [6.827, 6.917, 16.631], [2.924, 7.089, 19.539], [4.89, 8.885, 19.123]]}, "notes_on_the_results": {"known_limit": "Where our DFT code holds a lanthanide's 4f shell in the core, it uses pslibrary's PAW files with an added f projector. That projector was set by agreement with VASP, so a repeat in VASP isn't wholly independent. "}, "run_times": ["melt and quench of 2 cells with the learned potential PET-MAD, 64 runs (161 atoms): 2,192 to 5,043 s each on 4 vCPUs (AMD EPYC, Intel Xeon).", "r²SCAN relaxation in our DFT code, 128 runs (161 atoms): 113 to 1,314 s each on 16 vCPUs (AMD EPYC, Intel Xeon).", "HSE06 single point in our DFT code, 4 runs (161 atoms): 537 to 1,134 s each on 16 vCPUs (AMD EPYC, Intel Xeon)."]}